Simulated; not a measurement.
{"formula": "C13H18N2O5", "space_group": "P2_1", "property": "relaxed structure and formation energy", "method": {"name": "r²SCAN+rVV10", "program": "dft", "known_error": "On molecular and organic crystals with hydrogen in our tests, none with a Hubbard U, it put 14 formation energies 0.1 eV per atom below their measured enthalpies, and made volumes 5% too small, on average. Its competing phases and elements may have used any of our builds. Put on one zero, their energies agreed within 0.13 meV per atom in nine of ten, but about one magnetic run in fifty ended in another state."}, "notes": ["The hull is built from a list of measured and predicted phases of these elements, in the same method. Most of those were relaxed by a learned potential and then loosely by DFT, which in a few left the potential's cell as it was.", "The formation energy leaves out zero-point energy, which matters with so much hydrogen.", "The cohesive energy is relative to free atoms, and not to free molecules.", "An organic compound can lie far above the hull and still keep, since its bonds change only over high barriers.", "The groups are judged by their atoms' distances, and leave out bonds to metals.", "A label such as C1 counts that element's sites, in the structure's order.", "The formation energy is relative to graphite, H₂ molecules, O₂ molecules and N₂ molecules.", "Our list of phases has no other structure of this formula, so none was compared.", "In a crystal of molecules, the gap in r²SCAN+rVV10 was typically 35 to 45% narrower than by G₀W₀ in our tests."], "values": {"formation_energy_eV_per_atom": -0.313, "energy_above_hull_meV_per_atom": 205, "cohesive_energy_eV_per_atom": 4.68, "band_gap_eV": 3.58, "gap_is_direct": false, "least_direct_gap_eV": 3.59, "density_g_per_cm3": 1.47, "volume_Å3_per_atom": 8.41, "magnetic_order": "none", "covalent_groups_of_non_metals_per_formula_unit": {"C13H18N2O5": 1}, "dimensions_of_bonding": 0, "is_polar": true, "nearest_neighbours_Å": {"H–O": 0.98, "C–H": 1.08, "C–O": 1.25, "C–N": 1.33, "C–C": 1.39}, "neighbours": {"C1": "2 H at 1.10 Å (107° apart), 1 O at 1.41 Å and 1 C at 1.50 Å (O–C–C 110°)", "C2 and C4": "3 H at 1.09 Å and 1 N at 1.45 to 1.46 Å", "C3, C6, C7 and C12": "1 H at 1.09 to 1.10 Å, 1 O at 1.40 to 1.44 Å and 2 C at 1.50 to 1.53 Å", "C5": "1 O at 1.25 Å, 1 N at 1.34 Å and 1 C at 1.49 Å", "C8": "1 H at 1.08 Å, 1 N at 1.33 Å and 1 C at 1.39 Å (N–C–C 124°)", "C9 and C13": "1 H at 1.08 Å and 2 C at 1.39 Å (C–C–C 119°)", "C10": "3 C (2 at 1.39 and 1 at 1.49 Å)", "C11": "1 N at 1.34 Å and 2 C at 1.39 and 1.50 Å", "H1, H2, H3, H4, H5, H6, H7, H8, H9, H10, H11, H13, H14, H15 and H16": "1 C at 1.08 to 1.10 Å", "H12 and H18": "1 O at 0.98 Å, facing 1 O at 1.74 to 1.75 Å (O–H···O 168 to 176°)", "H17": "1 O at 0.99 Å, facing 1 N at 1.69 Å (O–H···N 172°)", "O1": "2 C at 1.43 and 1.44 Å (109° apart)", "O2, O4 and O5": "1 H at 0.98 to 0.99 Å and 1 C at 1.40 to 1.42 Å", "O3": "1 C at 1.25 Å", "N1": "3 C (1 at 1.34, 1 at 1.45 and 1 at 1.46 Å)", "N2": "2 C at 1.33 and 1.34 Å (119° apart)"}, "lowest_mixture_of_other_formulas": [{"formula": "NH3·H2O", "space_group": "Pbca", "share_of_atoms": 0.368, "formation_energy_eV_per_atom": -0.675}, {"formula": "C", "share_of_atoms": 0.329}, {"formula": "H2O", "space_group": "R-3", "share_of_atoms": 0.237, "formation_energy_eV_per_atom": -1.067, "structure_is_from": "the Materials Project"}, {"formula": "CH4", "space_group": "I-43m", "share_of_atoms": 0.066, "formation_energy_eV_per_atom": -0.258, "structure_is_from": "the Materials Project"}], "energy_above_that_mixture_meV_per_atom": 205}, "structure": {"cell": {"a": 6.783, "b": 10.332, "c": 9.457, "beta": 105.36}, "sites": [["C", "2a", -0.0128, 0, 0.4674], ["C", "2a", 0.0794, 0.4894, 0.1621], ["C", "2a", 0.1155, 0.8804, 0.508], ["C", "2a", 0.1612, 0.5792, 0.9405], ["C", "2a", 0.2722, 0.3604, 0.0368], ["C", "2a", 0.3076, 0.7446, 0.3974], ["C", "2a", 0.341, 0.9114, 0.574], ["C", "2a", 0.3568, 0.2317, 0.8438], ["C", "2a", 0.3492, 0.8956, 0.1941], ["C", "2a", 0.3917, 0.3442, 0.9269], ["C", "2a", 0.3998, 0.7825, 0.2754], ["C", "2a", 0.4447, 0.7857, 0.5473], ["C", "2a", 0.4562, 0.9274, 0.0925], ["H", "2a", 0.0048, 0.616, 0.913], ["H", "2a", 0.0204, 0.0641, 0.5639], ["H", "2a", 0.0358, 0.0514, 0.3803], ["H", "2a", 0.0711, 0.9431, 0.8652], ["H", "2a", 0.0616, 0.5926, 0.1787], ["H", "2a", 0.0587, 0.8219, 0.5861], ["H", "2a", 0.172, 0.4461, 0.2631], ["H", "2a", 0.1963, 0.545, 0.8412], ["H", "2a", 0.2632, 0.6596, 0.9862], ["H", "2a", 0.2427, 0.1629, 0.8578], ["H", "2a", 0.2297, 0.9575, 0.2123], ["H", "2a", 0.3018, 0.5445, 0.6094], ["H", "2a", 0.2913, 0.6391, 0.3965], ["H", "2a", 0.3862, 0.9884, 0.5081], ["H", "2a", 0.397, 0.3007, 0.456], ["H", "2a", 0.4212, 1.0159, 0.0294], ["H", "2a", 0.4226, 0.0397, 0.7255], ["H", "2a", 0.4669, 0.2156, 0.2545], ["O", "2a", 0.1127, 0.805, 0.3799], ["O", "2a", 0.222, 0.4659, 0.5782], ["O", "2a", 0.2568, 0.2667, 0.1163], ["O", "2a", 0.3878, 0.9463, 0.7221], ["O", "2a", 0.4337, 0.6908, 0.6535], ["N", "2a", 0.1811, 0.4738, 0.0458], ["N", "2a", 0.4572, 0.2012, 0.7458]], "relaxed_in": "r²SCAN+rVV10", "before_relaxation": {"source": "a measured one from the Crystallography Open Database", "space_group": "P2_1", "cell": {"a": 6.878, "b": 10.4, "c": 9.763, "beta": 105.01}, "sites": [["C", "2a", 0.0008, 0, 0.4586], ["C", "2a", 0.0769, 0.4627, 0.1689], ["C", "2a", 0.1262, 0.8803, 0.496], ["C", "2a", 0.1524, 0.5595, 0.9548], ["C", "2a", 0.2733, 0.343, 0.043], ["C", "2a", 0.3154, 0.7446, 0.3882], ["C", "2a", 0.3487, 0.9087, 0.5617], ["C", "2a", 0.3504, 0.2237, 0.846], ["C", "2a", 0.36, 0.8896, 0.1865], ["C", "2a", 0.3876, 0.3322, 0.932], ["C", "2a", 0.4095, 0.7797, 0.2689], ["C", "2a", 0.4497, 0.7844, 0.5335], ["C", "2a", 0.4644, 0.9165, 0.0851], ["H", "2a", 0.0162, 0.5918, 0.9349], ["H", "2a", 0.0285, 0.0554, 0.5444], ["H", "2a", 0.0416, 0.0485, 0.3839], ["H", "2a", 0.0564, 0.9224, 0.8558], ["H", "2a", 0.0583, 0.5539, 0.1917], ["H", "2a", 0.0685, 0.8271, 0.5606], ["H", "2a", 0.1551, 0.4225, 0.2584], ["H", "2a", 0.1737, 0.5349, 0.8637], ["H", "2a", 0.2403, 0.6318, 0.9927], ["H", "2a", 0.2454, 0.164, 0.854], ["H", "2a", 0.2553, 0.9441, 0.1963], ["H", "2a", 0.2774, 0.5264, 0.6129], ["H", "2a", 0.2931, 0.6494, 0.3854], ["H", "2a", 0.3885, 0.9804, 0.5052], ["H", "2a", 0.4072, 0.3003, 0.4705], ["H", "2a", 0.4292, 0.9897, 0.0247], ["H", "2a", 0.4428, 0.0072, 0.7362], ["H", "2a", 0.4798, 0.2072, 0.2928], ["O", "2a", 0.1256, 0.8085, 0.3696], ["O", "2a", 0.206, 0.4662, 0.5865], ["O", "2a", 0.2688, 0.2476, 0.1194], ["O", "2a", 0.3918, 0.9379, 0.7074], ["O", "2a", 0.4375, 0.6876, 0.634], ["N", "2a", 0.1769, 0.4524, 0.0545], ["N", "2a", 0.4489, 0.197, 0.748]]}}, "measured": ["Measured at 150 K: a = 6.878 Å, b = 10.400 Å, c = 9.763 Å and β = 105.01° (Journal of Organic Chemistry, 2011; COD 4026516). The relaxed volume is 5.2% smaller. In the measured cell, the relaxed fractional coordinates put every atom but H within 0.21 Å of its measured place, and every H within 0.37 Å. A measured place of H is often rough, above all where it was found with X-rays, which hardly see H and put it too near the atom that it is bonded to."], "notes_on_the_results": {"notes": ["DFT reaches this structure both by itself and after a learned potential has taken the relaxation's first steps. No distortion of lower symmetry was looked for, except any that an order of spins or orbitals brings, so the crystal may be unstable against one.", "Its volume ends 5% smaller than in the measured structure from which it began. The calculation leaves out thermal and zero-point expansion.", "The strongest bonds, judged by their lengths, form separate C₁₃H₁₈O₅N₂ groups, and the shortest contact between those is H–N at 1.69 Å. Between atoms other than H it is O–N at 2.67 Å.", "No moments survive from a start with parallel spins.", "The band gap is indirect, from Γ to the zone-boundary point k = (0.5, 0, 0). The least direct gap lies at Γ. Here k is in the reciprocal axes of the conventional cell."]}, "run_times": {"relaxation_and_ground_state": ["The learned potential PET-MAD, first guess at the structure, which DFT may not use (76 atoms): 35 s on 4 vCPUs (Intel Xeon).", "r²SCAN+rVV10 single point, 2 runs (76 atoms, 20 k-points, spin-polarised): 30 to 37 s each on 16 vCPUs (Intel Xeon).", "r²SCAN+rVV10 relaxation, 4 runs (76 atoms): from 31 s (12 k-points, 7 steps) to 93 s (20 k-points, 14 steps) on 16 vCPUs (Intel Xeon), summing to 3.9 min.", "r²SCAN+rVV10 single point with band energies, 2 runs (76 atoms, 20 k-points): 42 s (bands at 37 k-points) and 76 s (bands at 53 k-points) on 16 vCPUs (Intel Xeon).", "Together these used 1.9 vCPU-hours."]}}